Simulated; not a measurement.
{"formula": "ZnGa2TeSe3", "space_group": "P1", "property": "dielectric response", "method": {"name": "r²SCAN perturbation theory for the field, and r²SCAN+rVV10 finite displacements for the vibrations, at 0 K", "program": "dft", "known_error": "In our tests against measurements, in r²SCAN, electronic permittivities of main-group and closed-shell compounds were typically 4% too high (65 crystals), and static ones under 20 were 4% off (85, mostly measured at room temperature)."}, "notes": ["The indices and the reflectance, at normal incidence, hold well below the gap and above the vibrations, and the polarisability is by Clausius and Mossotti's relation. A single permittivity is a mean over directions, and the single index and the reflectance follow from the mean electronic permittivity. The principal indices are listed lowest first, and the birefringence is their spread.", "Tensors have x along a and y in the plane of a and b, and a Born tensor is that of the atom at its site's listed position, with a row for each direction of the field. An element's sites are numbered in the structure's order.", "The listed frequencies are harmonic, at Γ and transverse, with each degenerate set given once. Stability away from Γ wasn't calculated.", "The static permittivity is for a cell that keeps its shape, so it leaves out any part from a piezoelectric strain.", "The values leave out spin–orbit coupling.", "The remaining notes are on the crystal's structure and ground state.", "The gap in r²SCAN+rVV10 is typically 20 to 30% too narrow, by our tests.", "With spin–orbit coupling a gap in r²SCAN+rVV10 is usually too narrow, so it needn't be nearer the real one than the gap without."], "values": {"static_permittivity": 10.4, "electronic_permittivity": 7.42, "ionic_permittivity": 2.94, "refractive_index": 2.72, "principal_refractive_indices": [2.702, 2.709, 2.762], "birefringence": 0.06, "reflectance_below_the_gap": 0.214, "electronic_polarisability_Å3_per_formula_unit": 28.9, "static_permittivity_tensor": [[10.2, 0, -0.1], [0, 10.1, 0.1], [-0.1, 0.1, 10.7]], "electronic_permittivity_tensor": [[7.38, 0.06, -0.12], [0.06, 7.36, -0.07], [-0.12, -0.07, 7.53]], "born_charges_e": [{"site": "Zn", "mean": 2.07, "tensor": [[2.14, -0.34, -0.01], [0.34, 2.22, 0], [0.07, -0.05, 1.85]]}, {"site": "Ga1", "mean": 2.61, "tensor": [[2.68, 0.55, -0.01], [-0.59, 2.6, -0.01], [-0.03, 0.11, 2.57]]}, {"site": "Ga2", "mean": 2.61, "tensor": [[2.4, -0.22, 0.01], [0.21, 2.42, -0.02], [-0.01, 0.04, 3.01]]}, {"site": "Te", "mean": -1.37, "tensor": [[-1.21, 0.44, -0.42], [0.43, -1.51, -0.4], [-0.39, -0.32, -1.4]]}, {"site": "Se1", "mean": -1.97, "tensor": [[-2.07, -0.42, -0.45], [-0.4, -1.8, 0.18], [-0.44, 0.31, -2.04]]}, {"site": "Se2", "mean": -1.94, "tensor": [[-2.03, -0.41, 0.41], [-0.38, -1.81, -0.42], [0.51, -0.5, -1.97]]}, {"site": "Se3", "mean": -2.01, "tensor": [[-1.9, 0.4, 0.47], [0.4, -2.11, 0.67], [0.29, 0.41, -2.02]]}], "infrared_active_frequencies_cm-1": [73, 78, 87, 94, 102, 119, 136, 168, 185, 187, 194, 212, 215, 223, 231, 240, 242, 248], "permittivity_that_each_adds": [0.06, 0.11, 0.01, 0.02, 0.01, 0.25, 0.03, 0.07, 0.09, 0.18, 0.22, 0.43, 0.14, 0.32, 0.37, 0.28, 0.18, 0.17], "other_optical_frequencies_cm-1": [], "highest_polar_longitudinal_frequency_cm-1": 268}, "structure": {"cell": {"a": 5.637, "b": 5.667, "c": 6.764, "alpha": 113.46, "beta": 113.7, "gamma": 91.03}, "sites": [["Zn", "1a", 0, 0, 0], ["Ga", "1a", 0.5183, 0.486, 0.0026], ["Ga", "1a", 0.7764, 0.2599, 0.5149], ["Te", "1a", 0.3804, 0.8599, 0.284], ["Se", "1a", 0.1441, 0.1124, 0.7433], ["Se", "1a", 0.6214, 0.6186, 0.7418], ["Se", "1a", 0.9036, 0.3896, 0.2647]], "relaxed_in": "r²SCAN+rVV10", "starting_structure": "a calculated one from the Open Quantum Materials Database"}, "ground_state": {"method": "r²SCAN+rVV10", "program": "dft", "energy_above_hull_meV_per_atom": 13, "magnetic_order": "none"}, "notes_on_the_results": {"notes": ["Of the 2.94 that the ions add to the mean permittivity, 0.43 comes from the vibration at 212 cm⁻¹ (kinetic energy 48% Se, 34% Zn and 12% Ga), 0.37 from that at 231 cm⁻¹ (51% Ga and 48% Se) and 0.32 from that at 223 cm⁻¹ (56% Ga and 32% Se). The lowest vibration that adds 0.1 or more is at 78 cm⁻¹ (48% Se, 21% Zn, 18% Ga and 13% Te), and adds 0.11. The polar vibrations' mean frequency, weighted by what each adds and taken over inverse squares, is 174 cm⁻¹. That leaves out those under 78 cm⁻¹, which together add only 0.06.", "The lowest optical vibration's kinetic energy is 33% Se, 29% Te, 22% Zn and 16% Ga, and the highest one's 59% Ga and 38% Se."]}, "run_times": {"this_property": ["r²SCAN+rVV10 finite-difference Γ-point phonons with their ground state (7 atoms, 100 k-points): 4.4 min on 16 vCPUs (AMD EPYC).", "r²SCAN DFPT permittivity and Born charges with their ground state (7 atoms, 100 k-points, 294-point k-mesh for the density and further k-points of its own for the field's response): 98 s on 16 vCPUs (AMD EPYC).", "Together these used 96 vCPU-minutes."]}}